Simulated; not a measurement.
{"series": "Core levels after adsorption of C2H4 on metals with adsorbed O", "what_changes": "the metal, with its usual cover of O", "about": "These values are gathered from the members' own records, and the series may have further members that aren't given here. A pair of members is compared in the methods that have both. The methods disagree on it if two put it in opposite orders, each by more than any stated margin, and it's otherwise too close to tell if one is within that margin. Signs are counted likewise. A percentage is null where the mean size is within the margin. Agreement between methods doesn't show that they're right.", "quantities": [{"quantity": "C 1s binding energy from the Fermi level, in eV", "methods_and_checks": ["Plane-wave PAW DFT in VASP 6.6.1, as the difference of total energies with and without a core hole, corrected on a surface for the hole's periodic images. Each functional takes the same structure, which r²SCAN+rVV10 in our DFT code relaxed, mostly from a learned potential's proposal. Each element's binding energies are tied to one measured line, so the functionals' agreement on their size shows little, and it's their changes between members that test them. The runs have a frozen core, and on our test molecules r²SCAN's 2p shifts of Al, Si, P and S were on average 6 to 7% larger than all-electron PySCF's, by up to 0.6 eV, and some metals' were off by as large a share or more. A small shift whose initial- and final-state parts nearly cancel can be off by a larger one. A member with unlike atoms of an element gives the sort that its note names. Unless the quantity names an element, that atom can be of another element from one member to the next, as the one that binds comes first. Outside metals each face has its own zero, its vacuum level, so a change of binding energy between faces includes that of their potentials, and spectra wouldn't show it as it stands. Members can differ in their site and coverage, and their own records have the known errors."], "members": [{"member": "Mo(110), with half a layer of O in threefold hollows (2×1)", "note": "1s of C in C2H4, bonded to 2 H and C, and to 3 Mo of the surface", "r²SCAN": 283.97, "RPBE": 284.05, "PBEsol": 284.16}, {"member": "Ru(0001), with a quarter layer of O in hcp hollows (2×2)", "note": "1s of C in C2H4, bonded to 2 H and C, and to Ru of the surface", "r²SCAN": 283.49, "RPBE": 283.54, "PBEsol": 283.59}, {"member": "Ir(111), with a quarter layer of O in fcc hollows (2×2)", "note": "1s of C in C2H4, bonded to 2 H and C, and to Ir of the surface", "r²SCAN": 283.57, "RPBE": 283.63, "PBEsol": 283.67}], "agreement": {"margin": 0.1, "all methods": {"on_each_member's_sign": {"agree": 3, "disagree": 0}, "on_each_pair's_order": {"agree": 2, "disagree": 0, "too_close_to_tell": 1}}, "RPBE against r²SCAN": {"on_each_member's_sign": {"agree": 3, "disagree": 0}, "on_each_pair's_order": {"agree": 2, "disagree": 0, "too_close_to_tell": 1}, "mean_difference": 0.0633, "mean_absolute_difference_as_percent_of_the_mean_size": 0.0, "mean_absolute_difference_in_changes_between_members_as_percent_of_their_mean_size": 6.2}, "PBEsol against r²SCAN": {"on_each_member's_sign": {"agree": 3, "disagree": 0}, "on_each_pair's_order": {"agree": 2, "disagree": 0, "too_close_to_tell": 1}, "mean_difference": 0.13, "mean_absolute_difference_as_percent_of_the_mean_size": 0.0, "mean_absolute_difference_in_changes_between_members_as_percent_of_their_mean_size": 18.8}}}, {"quantity": "shift from free C2H4's C bonded to 2 H and C, in eV", "methods_and_checks": ["Plane-wave PAW DFT in VASP 6.6.1, as the difference of total energies with and without a core hole, corrected on a surface for the hole's periodic images. Each functional takes the same structure, which r²SCAN+rVV10 in our DFT code relaxed, mostly from a learned potential's proposal. Each element's binding energies are tied to one measured line, so the functionals' agreement on their size shows little, and it's their changes between members that test them. The runs have a frozen core, and on our test molecules r²SCAN's 2p shifts of Al, Si, P and S were on average 6 to 7% larger than all-electron PySCF's, by up to 0.6 eV, and some metals' were off by as large a share or more. A small shift whose initial- and final-state parts nearly cancel can be off by a larger one. A member with unlike atoms of an element gives the sort that its note names. Unless the quantity names an element, that atom can be of another element from one member to the next, as the one that binds comes first. Outside metals each face has its own zero, its vacuum level, so a change of binding energy between faces includes that of their potentials, and spectra wouldn't show it as it stands. Members can differ in their site and coverage, and their own records have the known errors."], "members": [{"member": "Mo(110), with half a layer of O in threefold hollows (2×1)", "note": "1s of C in C2H4, bonded to 2 H and C, and to 3 Mo of the surface; counted from free C2H4's C bonded to 2 H and C", "r²SCAN": -1.77, "RPBE": -1.85, "PBEsol": -1.62}, {"member": "Ru(0001), with a quarter layer of O in hcp hollows (2×2)", "note": "1s of C in C2H4, bonded to 2 H and C, and to Ru of the surface; counted from free C2H4's C bonded to 2 H and C", "r²SCAN": -2.13, "RPBE": -2.25, "PBEsol": -2.04}, {"member": "Ir(111), with a quarter layer of O in fcc hollows (2×2)", "note": "1s of C in C2H4, bonded to 2 H and C, and to Ir of the surface; counted from free C2H4's C bonded to 2 H and C", "r²SCAN": -1.55, "RPBE": -1.71, "PBEsol": -1.53}], "agreement": {"margin": 0.1, "all methods": {"on_each_member's_sign": {"agree": 3, "disagree": 0}, "on_each_pair's_order": {"agree": 2, "disagree": 0, "too_close_to_tell": 1}}, "RPBE against r²SCAN": {"on_each_member's_sign": {"agree": 3, "disagree": 0}, "on_each_pair's_order": {"agree": 3, "disagree": 0}, "mean_difference": -0.12, "mean_absolute_difference_as_percent_of_the_mean_size": 6.6, "mean_absolute_difference_in_changes_between_members_as_percent_of_their_mean_size": 13.8}, "PBEsol against r²SCAN": {"on_each_member's_sign": {"agree": 3, "disagree": 0}, "on_each_pair's_order": {"agree": 2, "disagree": 0, "too_close_to_tell": 1}, "mean_difference": 0.0867, "mean_absolute_difference_as_percent_of_the_mean_size": 4.8, "mean_absolute_difference_in_changes_between_members_as_percent_of_their_mean_size": 22.4}}}, {"quantity": "shift from the substrate's own line, of a surface atom that the species has changed, in eV", "methods_and_checks": ["Plane-wave PAW DFT in VASP 6.6.1, as the difference of total energies with and without a core hole, corrected on a surface for the hole's periodic images. Each functional takes the same structure, which r²SCAN+rVV10 in our DFT code relaxed, mostly from a learned potential's proposal. Each element's binding energies are tied to one measured line, so the functionals' agreement on their size shows little, and it's their changes between members that test them. The runs have a frozen core, and on our test molecules r²SCAN's 2p shifts of Al, Si, P and S were on average 6 to 7% larger than all-electron PySCF's, by up to 0.6 eV, and some metals' were off by as large a share or more. A small shift whose initial- and final-state parts nearly cancel can be off by a larger one. A member with unlike atoms of an element gives the sort that its note names. Unless the quantity names an element, that atom can be of another element from one member to the next, as the one that binds comes first. Outside metals each face has its own zero, its vacuum level, so a change of binding energy between faces includes that of their potentials, and spectra wouldn't show it as it stands. Members can differ in their site and coverage, and their own records have the known errors."], "members": [{"member": "Mo(110), with half a layer of O in threefold hollows (2×1)", "note": "3d5/2 of surface Mo bonded to O and 10 Mo, and to 2 C of the species", "r²SCAN": 0.17, "RPBE": 0.14, "PBEsol": 0.13}, {"member": "Ru(0001), with a quarter layer of O in hcp hollows (2×2)", "note": "3d5/2 of surface Ru bonded to 9 Ru, and to 2 C of the species", "r²SCAN": -0.38, "RPBE": -0.34, "PBEsol": -0.33}, {"member": "Ir(111), with a quarter layer of O in fcc hollows (2×2)", "note": "4f7/2 of surface Ir bonded to 9 Ir, and to 2 C of the species", "r²SCAN": -0.3, "RPBE": -0.3, "PBEsol": -0.3}], "agreement": {"margin": 0.1, "all methods": {"on_each_member's_sign": {"agree": 3, "disagree": 0}, "on_each_pair's_order": {"agree": 2, "disagree": 0, "too_close_to_tell": 1}}, "RPBE against r²SCAN": {"on_each_member's_sign": {"agree": 3, "disagree": 0}, "on_each_pair's_order": {"agree": 2, "disagree": 0, "too_close_to_tell": 1}, "mean_difference": 0.00333, "mean_absolute_difference_as_percent_of_the_mean_size": 8.2, "mean_absolute_difference_in_changes_between_members_as_percent_of_their_mean_size": 12.7}, "PBEsol against r²SCAN": {"on_each_member's_sign": {"agree": 3, "disagree": 0}, "on_each_pair's_order": {"agree": 2, "disagree": 0, "too_close_to_tell": 1}, "mean_difference": 0.00333, "mean_absolute_difference_as_percent_of_the_mean_size": 10.6, "mean_absolute_difference_in_changes_between_members_as_percent_of_their_mean_size": 16.4}}}]}